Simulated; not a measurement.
{"formula": "Zn2InGaO5", "space_group": "Cm", "property": "effective masses", "method": {"name": "r²SCAN without spin–orbit coupling or phonons, as the bare bands' conductivity masses, averaged over each edge's carriers at 300 K", "program": "The DFT code and BoltzTraP2 26.3.1"}, "notes": ["A carrier's mass is the harmonic mean over directions.", "The distance to the next band is the least at one k-point, among the states within 0.1 eV of the edge.", "A density-of-states mass gives the effective density of states at 300 K, and can lie under the conductivity mass where a band isn't parabolic.", "Values are capped at 50 mₑ. A heavier mass is only rough, and the interpolation's noise can make it far too light.", "Coordinates of k are in the reciprocal axes of the conventional cell.", "The remaining notes are on the crystal's structure and ground state.", "The gap of an oxide of Zn, Cd, In or tetravalent Sn in r²SCAN is often half the real one."], "caution": "Some of these results are doubtful; see the notes after them.", "structure": {"cell": {"a": 17.254, "b": 3.294, "c": 23.09, "beta": 104.48}, "sites": [["Zn", "2a", 0, 0, 0], ["Zn", "2a", 0.0101, 0, 0.3823], ["Zn", "2a", 0.0729, 0, 0.8836], ["Zn", "2a", 0.0871, 0, 0.6122], ["Zn", "2a", 0.151, 0, 0.1157], ["Zn", "2a", 0.3331, 0, 0.0012], ["Zn", "2a", 0.3508, 0, 0.3904], ["Zn", "2a", 0.4236, 0, 0.6093], ["Zn", "2a", 0.4978, 0, 0.4991], ["Zn", "2a", 0.7397, 0, 0.8906], ["Zn", "2a", 0.8137, 0, 0.1154], ["Zn", "2a", 0.8308, 0, 0.4989], ["In", "2a", 0.0774, 0, 0.243], ["In", "2a", 0.2459, 0, 0.7528], ["In", "2a", 0.4133, 0, 0.2495], ["In", "2a", 0.581, 0, 0.7479], ["In", "2a", 0.7502, 0, 0.2532], ["In", "2a", 0.9158, 0, 0.7458], ["Ga", "2a", 0.1634, 0, 0.4987], ["Ga", "2a", 0.4022, 0, 0.8805], ["Ga", "2a", 0.4778, 0, 0.1082], ["Ga", "2a", 0.6657, 0, 0.9994], ["Ga", "2a", 0.6806, 0, 0.3809], ["Ga", "2a", 0.7607, 0, 0.617], ["O", "2a", 0.0308, 0, 0.1027], ["O", "2a", 0.0404, 0, 0.7958], ["O", "2a", 0.0614, 0, 0.5027], ["O", "2a", 0.1118, 0, 0.9985], ["O", "2a", 0.1232, 0, 0.7021], ["O", "2a", 0.1395, 0, 0.4047], ["O", "2a", 0.1781, 0, 0.2043], ["O", "2a", 0.2048, 0, 0.596], ["O", "2a", 0.3087, 0, 0.9034], ["O", "2a", 0.3203, 0, 0.2995], ["O", "2a", 0.3666, 0, 0.0969], ["O", "2a", 0.3754, 0, 0.7968], ["O", "2a", 0.3847, 0, 0.4969], ["O", "2a", 0.4499, 0, 0.0126], ["O", "2a", 0.4531, 0, 0.7006], ["O", "2a", 0.4679, 0, 0.404], ["O", "2a", 0.5065, 0, 0.196], ["O", "2a", 0.5288, 0, 0.595], ["O", "2a", 0.6321, 0, 0.9082], ["O", "2a", 0.6479, 0, 0.2978], ["O", "2a", 0.6952, 0, 0.0893], ["O", "2a", 0.7089, 0, 0.7996], ["O", "2a", 0.7139, 0, 0.5009], ["O", "2a", 0.7707, 0, 0.9937], ["O", "2a", 0.7859, 0, 0.7012], ["O", "2a", 0.7894, 0, 0.4016], ["O", "2a", 0.8417, 0, 0.2033], ["O", "2a", 0.8563, 0, 0.5968], ["O", "2a", 0.9586, 0, 0.9008], ["O", "2a", 0.9883, 0, 0.2938]], "relaxed_in": "r²SCAN", "starting_structure": "a calculated one from the Open Quantum Materials Database"}, "values": {"electron_mass_mₑ": 0.24, "electron_masses_by_direction_mₑ": {"along b": 0.23, "along a": 0.24, "normal to the ab plane": 0.26}, "electron_density_of_states_mass_mₑ": 0.24, "effective_density_of_conduction_states_at_300_K_per_cm3": 2.9e+18, "conduction_bottom_at": "Γ", "distance_to_the_next_conduction_band_eV": 0.48, "hole_mass_mₑ": 47, "hole_masses_by_direction_mₑ": {"along a": 27, "along b": 38, "normal to the ab plane": "over 50"}, "hole_density_of_states_mass_mₑ": 14, "effective_density_of_valence_states_at_300_K_per_cm3": 1.3e+21, "valence_top_at": "near k = (0, 0.2, 0)", "distance_to_the_next_valence_band_eV": 0.08}, "measured": ["Measured on Zn2InGaO5 (P63/mmc): electron mass 0.2 m_e (Seebeck coefficient against carrier density)."], "ground_state": {"method": "r²SCAN", "program": "dft", "energy_above_hull_meV_per_atom": 29, "magnetic_order": "none"}, "notes_on_the_results": {"notes": ["Holes, whose edge lies at a point near k = (0, 0.2, 0): 27.2 mₑ along a, 37.8 along b and 2500 normal to the ab plane, with a harmonic mean of 47.1. Their density-of-states mass, with all bands and valleys, is 14.0 mₑ. At the edge's own wavevector, the next band lies 0.33 eV lower. Among the states within 0.1 eV of the edge, that vertical distance falls to about 0.08 eV.", "The gap of these bands, 1.16 eV, is well under HSE06's with spin–orbit coupling, 2.36, so a light band's mass is probably too light.", "The remaining notes are on the crystal's structure and ground state.", "Another structure of this formula, one from the Materials Project in space group P6_3/mmc, lies 14 meV per atom below the crystal."], "on_the_method": {"known_error": "We have no test on bands as narrow as its holes', whose masses depend strongly on the functional, and whose real carriers often hop as small polarons."}}, "run_times": {"this_property": ["r²SCAN single point with band energies, 7 runs (54 atoms, 20 k-points): from 16 s (bands at 1 k-point) to 6.0 min (bands at 320 k-points) on 16 vCPUs (AMD EPYC), summing to 16 min.", "BoltzTraP2, band interpolation and Boltzmann transport (54 atoms, 7 bands, 281 irreducible k-points): 16 s on 4 vCPUs (AMD EPYC).", "Together these used 4.3 vCPU-hours."]}}